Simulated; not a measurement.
{"formula": "Zn4InGaO7", "space_group": "P6_3/mmc", "property": "phonon spectrum", "method": {"name": "harmonic phonons by finite displacements in r²SCAN", "program": "The DFT code for the forces and phonopy 4.13 for the interpolation, with our own scripts for the force constants and sums", "known_error": "In our tests of r²SCAN on insulators without moments, the highest optical frequency at Γ, without any longitudinal shift, was typically 1.3% from the measured one (91 crystals) and the entropy at 298 K 1.2% (62), with nine in ten within about 6 and 4%, but one soft polar mode was 30% too low."}, "notes": ["The force constants are from frozen waves at 8 distinct wavevectors, on a superlattice that is at least 11 Å across.", "The LO–TO splitting is from Born charges and ε∞ found by perturbation theory with r²SCAN.", "The sums over the modes are given whether or not the crystal survives to each temperature, and leave out anharmonicity and thermal expansion.", "An instability between the calculated wavevectors could be missed, as could a weak one to a uniform strain.", "The Debye temperature is that of a Debye spectrum with the same mean frequency, and can lie far from the usual one, which rests on the sound waves.", "The dispersion's lines are in the reciprocal axes of the conventional cell, and run from Γ up to the wave that doubles the primitive cell. A point with * is interpolated, which is least sure for the lowest branches, and can make a real mode imaginary. At ζ = 0 the longitudinal modes have their shift for that direction.", "The remaining notes are on the crystal's structure and ground state.", "The gap of an oxide of Zn, Cd, In or tetravalent Sn in r²SCAN is often half the real one."], "structure": {"cell": {"a": 3.279, "c": 32.833}, "sites": [["Zn", "4e", 0, 0, 0.1713], ["Zn", "4f", "1/3", "2/3", 0.0928], ["In", "2a", 0, 0, 0], ["Ga", "2c", "1/3", "2/3", 0.25], ["O", "2b", 0, 0, 0.25], ["O", "4e", 0, 0, 0.1114], ["O", "4f", "1/3", "2/3", 0.0331], ["O", "4f", "1/3", "2/3", 0.19]], "relaxed_in": "r²SCAN", "starting_structure": "a calculated one from the Materials Project"}, "values": {"has_imaginary_modes": false, "highest_frequency_cm-1": 679, "optical_frequencies_at_gamma_cm-1": [26, 26, 30, 30, 46, 46, 60, 60, 63, 70, 71, 71, 72, 72, 78, 78, 101, 101, 101, 101, 113, 140, 146, 146, 146, 146, 178, 190, 216, 233, 250, 257, 263, 343, 343, 343, 343, 351, 351, 351, 351, 359, 388, 388, 388, 388, 389, 389, 389, 389, 423, 423, 423, 423, 424, 424, 424, 424, 445, 480, 555, 555, 560, 570, 570, 575, 587, 587, 587, 587, 600, 623, 633, 638, 638], "frequencies_at_zone_boundary_cm-1": {"A": [14, 14, 14, 14, 33, 33, 40, 40, 40, 40, 65, 65, 65, 65, 76, 76, 76, 76, 98, 98, 101, 101, 101, 101, 146, 146, 146, 146, 159, 159, 207, 207, 242, 242, 261, 261, 343, 343, 343, 343, 351, 351, 351, 351, 388, 388, 388, 388, 389, 389, 389, 389, 423, 423, 423, 423, 424, 424, 424, 424, 445, 445, 555, 555, 560, 560, 570, 570, 587, 587, 587, 587, 600, 600, 633, 633, 638, 638], "M": [93, 93, 100, 101, 107, 108, 118, 119, 122, 122, 130, 130, 131, 132, 136, 137, 139, 140, 161, 167, 168, 176, 183, 183, 235, 237, 244, 245, 248, 250, 265, 267, 274, 274, 302, 302, 325, 325, 340, 340, 395, 396, 406, 406, 423, 424, 427, 428, 429, 432, 435, 440, 447, 448, 462, 462, 462, 468, 473, 485, 494, 500, 510, 515, 515, 521, 548, 548, 553, 553, 558, 558, 575, 575, 601, 601, 665, 665], "L": [93, 93, 101, 101, 107, 107, 119, 119, 122, 122, 130, 130, 132, 132, 136, 136, 140, 140, 163, 163, 173, 173, 183, 183, 236, 236, 245, 245, 249, 249, 266, 266, 274, 274, 302, 302, 325, 325, 340, 340, 395, 395, 406, 406, 425, 425, 426, 426, 430, 430, 438, 438, 447, 447, 462, 462, 464, 464, 479, 479, 498, 498, 511, 511, 520, 520, 548, 548, 553, 553, 558, 558, 575, 575, 601, 601, 665, 665]}, "dispersion_cm-1": {"(ζ, 0, 0)": {"ζ = 0": [0, 0, 0, 26, 26, 30, 30, 46, 47, 60, 60, 63, 70, 71, 71, 72, 72, 78, 78, 101, 101, 101, 101, 113, 140, 146, 146, 146, 146, 178, 190, 216, 233, 250, 257, 263, 343, 343, 343, 343, 351, 351, 351, 359, 370, 388, 388, 388, 388, 389, 389, 389, 410, 423, 423, 423, 424, 424, 424, 424, 445, 480, 524, 555, 555, 560, 570, 570, 575, 587, 587, 587, 600, 623, 633, 635, 638, 638], "ζ = 1/4*": [73, 73, 74, 75, 88, 93, 94, 94, 97, 103, 109, 109, 111, 117, 120, 120, 121, 133, 151, 156, 167, 167, 167, 169, 177, 186, 192, 198, 218, 222, 223, 226, 235, 235, 257, 257, 296, 297, 331, 331, 388, 388, 388, 389, 407, 412, 412, 413, 415, 416, 421, 437, 438, 438, 438, 446, 446, 452, 453, 459, 490, 491, 522, 523, 536, 537, 549, 550, 556, 557, 576, 577, 594, 594, 607, 607, 679, 679], "ζ = 1/2": [93, 93, 100, 101, 107, 108, 118, 119, 122, 122, 130, 130, 131, 132, 136, 137, 139, 140, 161, 167, 168, 176, 183, 183, 235, 237, 244, 245, 248, 250, 265, 267, 274, 274, 302, 302, 325, 325, 340, 340, 395, 396, 406, 406, 423, 424, 427, 428, 429, 432, 435, 440, 447, 448, 462, 462, 462, 468, 473, 485, 494, 500, 510, 515, 515, 521, 548, 548, 553, 553, 558, 558, 575, 575, 601, 601, 665, 665]}, "(ζ, ζ, 0)": {"ζ = 0": [0, 0, 0, 26, 26, 30, 30, 46, 47, 60, 60, 63, 70, 71, 71, 72, 72, 78, 78, 101, 101, 101, 101, 113, 140, 146, 146, 146, 146, 178, 190, 216, 233, 250, 257, 263, 343, 343, 343, 343, 351, 351, 351, 359, 370, 388, 388, 388, 388, 389, 389, 389, 410, 423, 423, 423, 424, 424, 424, 424, 445, 480, 524, 555, 555, 560, 570, 570, 575, 587, 587, 587, 600, 623, 633, 635, 638, 638], "ζ = 1/3": [94, 98, 113, 123, 129, 132, 132, 135, 147, 147, 147, 147, 154, 154, 158, 158, 168, 168, 174, 174, 221, 221, 229, 230, 230, 230, 235, 235, 236, 237, 237, 237, 269, 269, 286, 286, 325, 325, 376, 376, 396, 396, 397, 397, 397, 397, 454, 457, 463, 463, 463, 463, 470, 473, 474, 474, 486, 486, 491, 491, 492, 494, 500, 500, 504, 504, 531, 531, 541, 541, 558, 558, 558, 558, 635, 635, 648, 648], "ζ = 1/2": [93, 93, 100, 101, 107, 108, 118, 119, 122, 122, 130, 130, 131, 132, 136, 137, 139, 140, 161, 167, 168, 176, 183, 183, 235, 237, 244, 245, 248, 250, 265, 267, 274, 274, 302, 302, 325, 325, 340, 340, 395, 396, 406, 406, 423, 424, 427, 428, 429, 432, 435, 440, 447, 448, 462, 462, 462, 468, 473, 485, 494, 500, 510, 515, 515, 521, 548, 548, 553, 553, 558, 558, 575, 575, 601, 601, 665, 665]}, "(0, 0, ζ)": {"ζ = 0": [0, 0, 0, 26, 26, 30, 30, 46, 46, 60, 60, 63, 70, 71, 71, 72, 72, 78, 78, 101, 101, 101, 101, 119, 140, 146, 146, 146, 146, 178, 190, 220, 233, 250, 257, 263, 343, 343, 343, 343, 351, 351, 351, 351, 388, 388, 388, 388, 389, 389, 389, 389, 423, 423, 423, 423, 424, 424, 424, 424, 445, 445, 555, 555, 560, 560, 570, 570, 587, 587, 587, 587, 600, 600, 633, 633, 638, 638], "ζ = 1/4*": [7, 7, 17, 21, 21, 34, 34, 44, 44, 50, 62, 62, 69, 69, 74, 74, 78, 78, 82, 101, 101, 101, 101, 111, 146, 146, 146, 146, 147, 171, 197, 215, 237, 248, 259, 262, 343, 343, 343, 343, 351, 351, 351, 351, 388, 388, 388, 388, 389, 389, 389, 389, 423, 423, 423, 423, 424, 424, 424, 424, 445, 445, 555, 555, 560, 560, 570, 570, 587, 587, 587, 587, 600, 600, 633, 633, 638, 638], "ζ = 1/2": [14, 14, 14, 14, 33, 33, 40, 40, 40, 40, 65, 65, 65, 65, 76, 76, 76, 76, 98, 98, 101, 101, 101, 101, 146, 146, 146, 146, 159, 159, 207, 207, 242, 242, 261, 261, 343, 343, 343, 343, 351, 351, 351, 351, 388, 388, 388, 388, 389, 389, 389, 389, 423, 423, 423, 423, 424, 424, 424, 424, 445, 445, 555, 555, 560, 560, 570, 570, 587, 587, 587, 587, 600, 600, 633, 633, 638, 638]}}, "density_of_states": {"bin_width_cm-1": 40, "percent_of_modes": [0, 2, 11, 12, 6, 8, 5, 3, 4, 5, 10, 10, 6, 8, 4, 3, 3]}, "mean_frequency_cm-1": 333, "mean_frequency_by_element_cm-1": {"Zn": 185, "In": 176, "Ga": 249, "O": 452}, "debye_temperature_of_the_mean_frequency_K": 638, "widest_gap_cm-1": 0, "zero_point_energy_meV_per_atom": 61.9, "vibrational_free_energy_meV_per_atom": {"50 K": 62, "100 K": 60, "200 K": 50, "298 K": 33, "600 K": -57, "1000 K": -233}, "vibrational_entropy_J_per_K_mol_atoms": {"50 K": 1.4, "100 K": 5.2, "200 K": 13.5, "298 K": 20.6, "600 K": 35.8, "1000 K": 48.1}, "isochoric_heat_capacity_J_per_K_mol_atoms": {"50 K": 3.2, "100 K": 8.3, "200 K": 15.7, "298 K": 19.6, "600 K": 23.4, "1000 K": 24.4}, "isochoric_specific_heat_at_298_K_J_per_g_K": 0.458, "mean_on_site_force_constant_N_per_m": {"Zn": 170, "In": 271, "Ga": 322, "O": 208}, "rms_displacement_along_one_axis_at_298_K_Å": {"Zn": 0.082, "In": 0.069, "Ga": 0.068, "O": 0.079}, "rms_displacement_along_one_axis_at_0_K_Å": {"Zn": 0.042, "In": 0.033, "Ga": 0.036, "O": 0.053}, "rms_displacement_by_axis_at_298_K_Å": {"Zn": {"c": 0.082, "perpendicular to c": 0.083}, "In": {"c": 0.083, "perpendicular to c": 0.061}, "Ga": {"c": 0.075, "perpendicular to c": 0.064}, "O": {"c": 0.081, "perpendicular to c": 0.078}}}, "ground_state": {"method": "r²SCAN", "program": "dft", "energy_above_hull_meV_per_atom": 13, "magnetic_order": "none"}, "notes_on_the_results": {"notes": ["The optical frequencies at Γ are without the shift of the longitudinal modes, which takes none above the highest.", "The zone's boundary is listed only where a wave doubles the cell. The softest mode there has 47% of its kinetic energy on Zn, 20% on O, 20% on In and 13% on Ga, and moves the atoms mostly perpendicular to c.", "The spectrum has no gap wider than 6 cm⁻¹."]}, "run_times": {"this_property": ["r²SCAN single point, 17 runs (26 atoms, 216 k-points): 27 s to 5.3 min each on 4 vCPUs, summing to 41 min.", "r²SCAN single point, 49 runs: from 66 s (52 atoms, 108 k-points) to 7.8 min (156 atoms, 36 k-points) on 16 vCPUs, summing to 2.9 h.", "r²SCAN single point, 18 runs: from 5 s (52 atoms, 108 k-points) to 10 s (156 atoms, 36 k-points) on one H100 GPU, summing to 2.0 min.", "r²SCAN DFPT permittivity and Born charges with their ground state (26 atoms, 64 k-points, further k-points of its own for the field's response): 94 s on 16 vCPUs (AMD EPYC).", "phonopy, phonon spectrum and thermal properties from given force constants (26 atoms): 17 s on 4 vCPUs (Intel Xeon).", "phonopy, phonon density of states from given force constants (26 atoms): 4 s on 4 vCPUs (AMD EPYC).", "phonopy, phonon dispersion from given force constants (26 atoms): 3 s on 4 vCPUs (Intel Xeon).", "Together these used 49 vCPU-hours and 2.0 min of an H100."]}}